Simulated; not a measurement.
{"formula": "KFe3(HAsO4)2(AsO4)2", "space_group": "C2/c", "property": "band gap", "method": {"name": "HSE06, without phonons or spin–orbit coupling", "program": "dft", "known_error": "In our tests on 44 magnetic insulators of 3d metals, HSE06 missed the measured gap, mostly an edge of absorption, by 0.7 eV on average, and was usually too wide."}, "notes": ["Whether the gap is direct is judged in the zone of the magnetic cell, which is twice as large as the crystal's primitive cell and folds its bands.", "Excitations within a partly filled d shell can absorb light far below this gap.", "The remaining notes are on the crystal's structure and ground state.", "A non-collinear magnetic order, of which none was calculated, may be lower.", "r²SCAN+U can choose the wrong magnetic order, or give one to a crystal that really has none."], "structure": {"cell": {"a": 19.081, "b": 6.603, "c": 11.002, "beta": 100.27}, "sites": [["K", "4e", 0, 0.1602, 0.25], ["Fe", "4c", 0.25, 0.25, 0], ["Fe", "8f", 0.1495, 0.4789, 0.2258], ["H", "8f", 0.0379, 0.2505, 0.6002], ["As", "8f", 0.0783, 0.3397, 0.9487], ["As", "8f", 0.1977, 0.0202, 0.7295], ["O", "8f", 0.0072, 0.1764, 0.9084], ["O", "8f", 0.071, 0.4559, 0.0817], ["O", "8f", 0.0808, 0.4902, 0.337], ["O", "8f", 0.1464, 0.1777, 0.2466], ["O", "8f", 0.1468, 0.2228, 0.6882], ["O", "8f", 0.1486, 0.1846, 0.9655], ["O", "8f", 0.2377, 0.441, 0.14], ["O", "8f", 0.24, 0.476, 0.8642]], "relaxed_in": "r²SCAN+U (U = 2.5 eV on Fe)", "starting_structure": "a measured one from the Crystallography Open Database"}, "values": {"band_gap_eV": 3.92, "gap_type": "direct", "least_direct_gap_eV": 3.92, "sizes_of_the_largest_moments_within_atomic_spheres_μB": {"Fe": 4.05, "O": 0.13}}, "ground_state": {"method": "r²SCAN+U", "program": "dft", "energy_above_hull_meV_per_atom": 0, "band_gap_eV": 2.84, "magnetic_order": "antiferromagnetic"}, "run_times": {"this_property": ["HSE06 single point with band energies (104 atoms, 4 k-points, bands at 2 k-points, spin-polarised): 3.2 min on 32 vCPUs (AMD EPYC)."]}}